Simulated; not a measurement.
{"formula": "MnRhPd6", "space_group": "C2/m", "property": "a calculation that gave no result", "of": {"calculation": "magnetocrystalline anisotropy", "settings": {"functional": "r2SCAN", "self-consistent": false}}, "method": {"name": "magnetocrystalline anisotropy, for the crystal as relaxed in r²SCAN", "program": "dft"}, "notes": ["The remaining notes are on the crystal's structure and ground state.", "r²SCAN can give a metal moments that are too large, or that the real one lacks, and can choose the wrong order."], "caution": "The crystal's structure or ground state is in some doubt; see the notes after the results.", "structure": {"cell": {"a": 8.724, "b": 3.898, "c": 7.795, "beta": 116.63}, "sites": [["Mn", "2a", 0, 0, 0], ["Rh", "2c", 0, 0, 0.5], ["Pd", "4i", 0.2479, 0, 0.3742], ["Pd", "4i", 0.2506, 0, 0.8754], ["Pd", "4i", 0.4983, 0, 0.2507]], "relaxed_in": "r²SCAN", "starting_structure": "a calculated one from the Alexandria database"}, "ground_state": {"method": "r²SCAN", "program": "dft", "energy_above_hull_meV_per_atom": 58, "magnetic_order": "ferrimagnetic"}, "notes_on_the_results": {"notes": ["The anisotropy is not settled, since the spins' response to spin–orbit coupling comes out unstable. An unstable response may be the method's fault, or the calculated collinear order may be no minimum.", "The remaining notes are on the crystal's structure and ground state.", "In its magnetic order, a distortion shifts atoms by up to 0.02 Å, which is averaged out in the structure that is given.", "The ground state leaves out spin–orbit coupling, which is strong on Rh, and can change or remove the moments, and with them the order and any gap."]}, "run_times": {"this_calculation": ["r²SCAN single point with force-theorem magnetic anisotropy, stopped by an error, 3 runs (16 atoms, 225 k-points, spin-polarised): 3.0 to 8.9 min each on 16 vCPUs (Intel Xeon), summing to 15 min."]}}